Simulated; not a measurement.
{"formula": "CsNa2BO3", "space_group": "Pmmn", "property": "large polarons", "method": {"name": "r²SCAN, by Fröhlich's model and Feynman's solution of it, from the band masses, the Born charges and the vibrations at Γ", "program": "dft", "known_error": "In our tests on six simple semiconductors and halides, the electrons' coupling lay within 20% of the value that follows from measurements in five (listed by Devreese, arXiv:cond-mat/0004497) and was half of it in CuCl (whose measured phonon we took from memory), and holes, edges of d or f bands and compounds of Pb, Bi or Po weren't tested."}, "notes": ["Masses are in electron masses, at the polar phonons' energy from each band edge, and α is the Fröhlich coupling. The model leaves out short-range forces, which can trap a carrier whatever its α.", "Here k is in the reciprocal vectors of the cell that is given.", "The remaining notes are on the crystal's structure and ground state.", "The gap in r²SCAN is typically 20 to 30% too narrow, by our tests."], "caution": "Some of these results are doubtful; see the notes after them.", "values": {"electron_frohlich_coupling": 2.66, "electron_polaron_binding_meV": 128, "electron_polaron_mass_m_e": 0.74, "hole_frohlich_coupling": 8.33, "hole_polaron_binding_meV": null, "hole_polaron_mass_m_e": null, "mean_longitudinal_polar_phonon_meV": 46}, "structure": {"origin_choice": 2, "cell": {"a": 5.791, "b": 6.227, "c": 5.576}, "sites": [["Cs", "2a", 0.25, 0.25, 0.13], ["Na", "4e", 0.25, 0.5184, 0.6398], ["B", "2b", 0.25, 0.75, 0.2194], ["O", "2b", 0.25, 0.75, 0.9719], ["O", "4f", 0.544, 0.25, 0.6497]], "relaxed_in": "r²SCAN", "starting_structure": "a measured one from the Crystallography Open Database"}, "ground_state": {"method": "r²SCAN", "program": "dft", "energy_above_hull_meV_per_atom": 0, "magnetic_order": "none"}, "notes_on_the_results": {"notes": ["ε∞ is 2.73 and ε₀ is 7.21, and 1/ε∞ − 1/ε₀, as a mean over directions, is 0.227. The longitudinal polar modes that screen most lie between 30 and 150 meV. One mean stands for them only roughly.", "Electrons, at Γ: the conductivity mass is 0.42, and α uses ⟨√m⟩² = 0.43. Summed over the polar modes, α is 2.66, and with a mean phonon of 46 meV the length √(ħ/2mω) is 13.8 Å. The polaron is bound by 128 meV, and its mass is 0.74.", "Holes, at the zone-boundary point k = (0, 0, 0.5): the conductivity mass is 3.1, and α uses ⟨√m⟩² = 4.1. Summed over the polar modes, α is 8.33, and with a mean phonon of 45 meV the length √(ħ/2mω) is 4.5 Å. The polaron is bound by 464 meV, and its mass is 580. With the band's anisotropy, the coupling is taken to add to the polaron's mass as α = 11.05 would in a round band. By direction and band, the masses run from about 1.4 to 13 or more, so one mass stands for them only roughly. The polaron's binding and mass count as no value, since so strongly coupled a carrier may well trap itself and hop, which a large polaron's model doesn't describe."]}, "run_times": {"this_property": ["r²SCAN DFPT Γ-point phonons, permittivity and Born charges with their ground state (14 atoms, 54 k-points, further k-points of its own for the field's response): 16 s on 16 vCPUs (AMD EPYC).", "r²SCAN single point with band energies, 2 runs (14 atoms, 54 k-points, bands at 56 k-points): 17 s each on 4 vCPUs (AMD EPYC).", "Together these used 6.5 vCPU-minutes."]}}